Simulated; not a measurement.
{"formula": "PbBeGeO4", "space_group": "Cm", "property": "refractive index and optical absorption", "method": {"name": "r²SCAN by independent particles, moved to HSE06's gap, without excitons, local fields, phonons or spin–orbit coupling", "program": "dft", "known_error": "In our tests on 54 crystals with direct gaps over 1.2 eV, it missed the refractive index measured below the gap by 3% on average, while Abbe numbers were about a quarter too high, and absorption near the edge was often only half the measured."}, "notes": ["If p, d or f levels of Pb form a band edge, spin–orbit coupling mixes them, which can shrink the spread between polarisations.", "The onsets share the error of HSE06's gap. In our tests on 56 compounds of Tl, Pb or Bi, HSE06 without spin–orbit coupling missed the measured gap by 0.5 eV on average, and was usually too wide.", "Coordinates of k are in the reciprocal axes of the conventional cell.", "The remaining notes are on the crystal's structure and ground state.", "The gap in r²SCAN is typically 20 to 30% too narrow, by our tests.", "With spin–orbit coupling a gap in r²SCAN is usually too narrow, so it needn't be nearer the real one than the gap without."], "caution": "Some of these results are doubtful; see the notes after them.", "values": {"refractive_index_at_long_wavelengths": 1.92, "electronic_permittivity": 3.67, "refractive_index_at_589_nm": 1.96, "refractive_index_at_589_nm_by_polarisation": {"at 5° from a": 1.94, "nearly perpendicular to the ab plane": 1.96, "along b": 1.97}, "birefringence_at_long_wavelengths": 0.027, "birefringence_at_589_nm": 0.034, "abbe_number": 31, "onset_of_direct_absorption_at_1_per_μm_eV": 5.23, "onset_above_band_gap_eV": 0.07, "onset_of_direct_absorption_at_10_per_μm_eV": 5.48, "direct_absorption_at_589_nm_per_μm": 0, "efficiency_of_an_ideal_solar_cell_0.5_μm_thick_by_direct_absorption_percent": 0.0}, "structure": {"cell": {"a": 8.621, "b": 5.358, "c": 4.897, "beta": 123.11}, "sites": [["Pb", "2a", 0, 0, 0], ["Be", "2a", 0.255, 0, 0.7236], ["Ge", "2a", 0.502, 0, 0.4703], ["O", "2a", 0.29, 0, 0.0844], ["O", "2a", 0.4576, 0, 0.7773], ["O", "4b", 0.1272, 0.2349, 0.4943]], "relaxed_in": "r²SCAN", "starting_structure": "a calculated one, made by putting other elements into a structure from the Materials Project or the Crystallography Open Database and relaxing it with the learned potential PET-OMat"}, "ground_state": {"method": "r²SCAN", "program": "dft", "energy_above_hull_meV_per_atom": 19, "magnetic_order": "none"}, "notes_on_the_results": {"notes": ["Every transition is moved up by 0.75 eV, which makes the least direct gap 5.23 eV, as in HSE06. The band gap in HSE06 is 5.16 eV, and without phonons nothing is absorbed between the two.", "The transition across r²SCAN's least direct gap, at the zone-boundary point k = (0.5, 0.5, 0), is allowed: its Kane energy 2|p|²/m is 2.87 eV, as a mean over polarisations.", "Some polarisation reaches 1 per μm at 5.23 eV, and at 5.56 eV all of them do, a spread of 0.33 eV. The first polarisation lies along b and the last at 11° from c, 90° apart.", "Up to 12 eV, the mean ε₂, smoothed by 0.1 eV, has peaks of 5.2 at 6.1 eV, 5.0 at 6.8 eV, 4.4 at 7.7 eV and 3.6 at 8.6 eV.", "Spin–orbit coupling, which is left out, narrows the least direct gap by 0.42 eV, and may move the onsets by as much."]}, "run_times": {"this_property": ["HSE06 single point with band energies (7 atoms, 60 k-points, bands at 6 k-points): 15 s on 16 vCPUs (Intel Xeon).", "r²SCAN single point with independent-particle optics (7 atoms, 192 k-points, 49 bands, k·p interpolation between the k-points): 26 s on 4 vCPUs (Intel Xeon).", "r²SCAN single point with independent-particle optics (7 atoms, 192 k-points, 1 k-point for the optics, 13 empty bands): 16 s on 4 vCPUs (Intel Xeon).", "Together these used 6.8 vCPU-minutes."]}}